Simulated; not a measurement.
{"formula": "ZnGa2O4", "space_group": "Imma", "property": "point defect", "of": {"defect": "Ga on Zn's site"}, "method": {"name": "DD-RSH-CAM supercell at one k-point, with the atoms held where r²SCAN left them after a search in PBEsol, and corrected for its size", "program": "VASP 6.6.1, with our DFT code for the band gap and the permittivities, and pydefect 0.10.1 for the correction"}, "notes": ["Charges from +1 to −1 were calculated, in a supercell of 84 atoms whose images lie 10.2 Å apart. There, at one mean-value k-point, away from Γ, VASP relaxed ten defect structures with PBEsol, and then, with r²SCAN, the best at each charge that the defect held. A relaxation stops, often at its first step in the second functional, once it is predicted to gain under 4 meV more in the first or 8 meV in the second, and that gain is counted. One that runs out of steps may have up to 50 meV left. The size correction (after Kumagai and Oba) uses a static permittivity of 10.8 to 11.9 by axis.", "Only the nearest neighbours are listed, so longer bonds may be left out.", "The remaining notes are on the crystal's structure and ground state.", "The gap of an oxide of Zn, Cd, In or tetravalent Sn in r²SCAN is often half the real one."], "caution": "Some of these results are doubtful; see the notes after them.", "structure": {"cell": {"a": 5.811, "b": 5.934, "c": 8.328}, "sites": [["Zn", "4c", 0.25, 0.25, 0.25], ["Ga", "4a", 0, 0, 0], ["Ga", "4e", 0, 0.25, 0.6347], ["O", "8h", 0, 0.005, 0.2354], ["O", "8i", 0.2352, 0.25, 0.9979]], "relaxed_in": "r²SCAN", "starting_structure": "a guess, made by putting other elements into another crystal's structure, and relaxing or resizing it with learned potentials"}, "values": {"host_band_gap_eV": 4.87, "stable_charges": [1, 0], "transition_levels": [{"charges": "+1/0", "above_valence_band_eV": 4.84, "below_conduction_band_eV": 0.03, "kind": "shallow donor"}]}, "ground_state": {"method": "r²SCAN", "program": "our DFT code", "energy_above_hull_meV_per_atom": 57, "magnetic_order": "none"}, "notes_on_the_results": {"notes": ["VASP then ran DD-RSH-CAM on two of the defect's structures and on the perfect cell, with the atoms held. Those are the states that were stable in r²SCAN or might become so, and the hybrid hasn't tested any other charge. The valence-band top is the perfect cell's highest level, moved by r²SCAN's step from its k-point to the true top, and the gap of 4.9 eV is DD-RSH-CAM's by our DFT code. DD-RSH-CAM's share of exact exchange falls from 100% at short range to 25% at long range, which is the inverse of the crystal's electronic permittivity, and is half way between at 0.3 Å.", "As the Fermi level rises through the gap, the defect's charge goes from +1 to 0. (+1/0) is shallow: no deeper state of its electron was found, and a hydrogen-like model with a calculated band mass of 0.26 free-electron masses binds it by roughly 0.027 eV. No negative state was found to be stable in the gap.", "Counting from the valence-band top, the study from r²SCAN's energies, in HSE06's gap of 3.4 eV, has (+1/0) shallow, about 0.027 eV from the conduction-band bottom by a hydrogen-like model.", "At a charge of +1, it has 6 O at 1.97 to 2.01 Å, where Zn had 6 O at 2.06 to 2.10 Å.", "In DD-RSH-CAM some of the charge is in a band at a charge of 0, so that state is left out.", "At a charge of −1 the extra electrons spread widely from each of the search's usual starting structures that settled in PBEsol, whose conduction band lies too low. So four distorted starting structures were relaxed again at a k-point where that band lies 0.91 eV higher. None gave a settled structure with those electrons localised in the gap. A DX centre isn't ruled out.", "These further numbers aren't settled. A state at a charge of 0 isn't counted, since some of the charge is in a band. If it is counted, then by DD-RSH-CAM's own states, at +1 and 0, (+1/0) lies 0.52 eV inside the conduction band. The energy of so spread an electron depends on the cell. At its one k-point, the perfect crystal's lowest empty level lies 1.22 eV above the conduction-band bottom, and the electron gains up to 0.47 eV by exchange with itself.", "A shallow level's depth isn't the hybrid's own, since the model takes its mass and permittivity from the study in r²SCAN. In our tests on nine oxides of Zn, Cd or main-group metals, DD-RSH-CAM's gap was always wider than the measured one, by 0.7 eV on average. So this gap may be too wide, and levels may lie nearer one edge or both than is given.", "The remaining notes are on the crystal's structure and ground state.", "The crystal lies 57 meV per atom above another structure of this formula, one from the Materials Project in space group Fd-3m."], "on_the_method": {"known_error": "This sort of defect wasn't checked systematically, but donors' levels deeper than 0.1 eV were 0.4 eV from measured ones on average, and anion vacancies' 0.2 eV."}}, "run_times": {"this_property": ["Our DFT code, r²SCAN DFPT permittivity and Born charges with their ground state (14 atoms, 5×5×5 k-mesh, further k-points of its own for the field's response): 24 s on 16 vCPUs (AMD EPYC).", "Our DFT code, RPA@r²SCAN dielectric matrix at one q-point with its ground state (14 atoms, 4 k-points, 1,289 empty bands, 150 eV screening cutoff): 23 s on 16 vCPUs (AMD EPYC).", "Our DFT code, DD-RSH-CAM single point (14 atoms, 4×4×4 k-mesh): 33 s on 16 vCPUs (AMD EPYC).", "Our DFT code, DD-RSH-CAM's screened stand-in single point with band energies (14 atoms, 4×4×4 k-mesh, bands at 1 k-point): 41 s on 16 vCPUs (AMD EPYC).", "Our DFT code, r²SCAN single point (14 atoms, 4×4×4 k-mesh): 8 s on 4 vCPUs (AMD EPYC).", "Our DFT code, HSE06 single point (14 atoms, 4×4×4 k-mesh): 16 s on 16 vCPUs (AMD EPYC).", "Our DFT code, r²SCAN single point with band energies (14 atoms, 5×5×5 k-mesh, bands at 4 k-points): 12 s on 4 vCPUs (AMD EPYC).", "Our DFT code, r²SCAN DFPT Γ-point phonons, permittivity and Born charges with their ground state (14 atoms, 5×5×5 k-mesh, further k-points of its own for the field's response): 43 s on 16 vCPUs (AMD EPYC).", "pydefect, finite-size charge corrections, 10 runs: 2 to 3 s each on 4 vCPUs, summing to 21 s.", "Its runs, timed or not, include those on the perfect crystal, and the semilocal search for the defect's structures."]}}